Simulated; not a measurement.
{"formula": "SrYNiTe3", "space_group": "C2/m", "property": "magnetic ground state among collinear orders", "method": {"name": "r²SCAN+rVV10", "program": "dft", "known_error": "On metals of V to Ni other than oxides and halides in our tests, it told rightly whether a magnet has a net moment or is an antiferromagnet in 82 of 96, made strong magnets' net moments 14% too large on average, and gave moments to 13 of 22 that have no magnetic order. Its competing phases and elements may have used any of our builds. Put on one zero, their energies agreed within 0.13 meV per atom in nine of ten, but about one magnetic run in fifty ended in another state."}, "notes": ["The moments are spins alone, and a site's is that within a sphere whose radius is about 0.4 of its atom's shortest bond.", "A label such as Y1 counts that element's sites, in the structure's order.", "The values with spin–orbit coupling rest on a further run, with no atom moved and the spins started along c. All the others leave it out.", "Plain r²SCAN's moments in the antiferromagnetic metals that we tested were about right where the measured ones are large, but 1 to 2 μB too high where those are about 2 μB or less. Plain r²SCAN also gives moments, small or large, to many metals that have no magnetic order."], "caution": "Some of these results are doubtful; see the notes after them.", "values": {"magnetic_order": "antiferromagnetic", "kind_of_order_is_decided_in_this_method": true, "net_moment_μB_per_formula_unit": 0.0, "site_moments_μB": {"Y1": [0.03, -0.03], "Ni": [0.81, -0.81], "Te1": [0.03, -0.03]}, "with_spin_orbit": {"sizes_of_spin_moments_μB": {"Ni": 0.79}}, "without_it_on_the_same_k_points": {"sizes_of_spin_moments_μB": {"Ni": 0.8}}, "list_of_orders": [{"order": "spins opposed in none of the Ni–Ni pairs at 4.30 Å, half at 5.64 Å and none at 7.54 Å", "energy_meV_per_magnetic_atom": -7.0}, {"order": "the ground state's order (spins opposed in none of the Ni–Ni pairs at 4.30 Å, half at 5.64 Å and all at 7.54 Å)", "energy_meV_per_magnetic_atom": -6.7}, {"order": "parallel spins", "energy_meV_per_magnetic_atom": 0}, {"order": "spins opposed in none of the Ni–Ni pairs at 4.30 Å, none at 5.64 Å and all at 7.54 Å", "energy_meV_per_magnetic_atom": 1.4}, {"order": "spins opposed in all of the Ni–Ni pairs at 4.30 Å, all at 5.64 Å and half at 7.54 Å", "energy_meV_per_magnetic_atom": 36}]}, "structure": {"cell": {"a": 14.426, "b": 4.3, "c": 11.237, "beta": 92.9}, "sites": [["Sr", "4i", 0.2476, 0, 0.2631], ["Y", "2a", 0, 0, 0], ["Y", "2c", 0, 0, 0.5], ["Ni", "4i", 0.4748, 0, 0.7578], ["Te", "4i", 0.0779, 0, 0.7538], ["Te", "4i", 0.3585, 0, 0.9256], ["Te", "4i", 0.3615, 0, 0.566]], "relaxed_in": "r²SCAN+rVV10", "starting_structure": "a calculated one from the Alexandria database"}, "ground_state": {"method": "r²SCAN+rVV10", "program": "dft", "energy_above_hull_meV_per_atom": 92}, "notes_on_the_results": {"notes": ["By their coarse meshes of k-points, the list's energies can be several meV off.", "The crystal's relaxation began in space group Cmcm with 12 atoms in the primitive cell, and didn't keep that symmetry.", "Spins are parallel out to 5.46 Å, and opposed in all of the Ni–Ni pairs at 5.87 Å and in none at 6.95 Å.", "This is the lowest state found from ten collinear starts. The list's distances and energies, per Ni, are from rougher runs with fewer k-points, on the structure to which parallel spins first relaxed. With the two compared states relaxed and with the full k-points, this state lies 5.6 meV per Ni below parallel spins. The order that is lowest in the list has no final run to set against this one, so the pattern of the opposed spins is in doubt. The list leaves out further states, from +28 up.", "Parallel spins gain 14.8 meV per Ni by a distortion that changes the crystal's symmetry, to which an opposed order led, and the comparison allows for that."]}}